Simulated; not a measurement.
{"formula": "Co2N", "space_group": "Pnnm", "property": "altermagnetism and spin splitting", "method": {"name": "r²SCAN", "program": "dft", "known_error": "Its classing of a given order agreed with a second analysis for all 137 antiferromagnets in our tests, so it is as sure as the calculated order and structure."}, "notes": ["The remaining notes are on the crystal's structure and ground state.", "r²SCAN can give a metal moments that are too large, or that the real one lacks, and can choose the wrong order.", "r²SCAN puts the magnetic metals Cr, Fe and Co too low in energy beside many of their compounds, so this crystal's energy above the hull may be too high."], "caution": "The crystal's structure or ground state is in some doubt; see the notes after the results.", "values": {"is_altermagnet": false, "largest_spin_moment_within_a_sphere_μB": 1.1, "best_other_order_less_best_altermagnet_meV_per_magnetic_atom": -43}, "structure": {"cell": {"a": 4.297, "b": 4.576, "c": 2.796}, "sites": [["Co", "4g", 0.2603, 0.3274, 0], ["N", "2a", 0, 0, 0]], "relaxed_in": "r²SCAN", "starting_structure": "a measured one from the Crystallography Open Database"}, "ground_state": {"method": "r²SCAN", "program": "dft", "energy_above_hull_meV_per_atom": 197, "magnetic_order": "antiferromagnetic"}, "notes_on_the_results": {"notes": ["In the calculated order, spins are opposed in all of the Co–Co pairs at 2.60 Å and in half at 2.66 Å. The real crystal's pattern can be another.", "It isn't an altermagnet, since a translation takes one spin's atoms to the other's, which makes the two spins' bands the same at every k-point. Of the orders that were searched, the best altermagnet lies 43 meV per Co higher. That compares the best order of each sort on the structure and k-points of the search's rougher runs, and so leaves out what each gains by relaxing.", "The remaining notes are on the crystal's structure and ground state.", "In its magnetic order, a distortion shifts atoms by up to 0.01 Å, which is averaged out in the structure that is given."]}}